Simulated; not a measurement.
{"formula": "Y3Al5O12", "space_group": "Ia-3d", "property": "the elastic constants, and the bulk, shear and Young's moduli", "method": {"name": "small strains, starting from the crystal as relaxed in BLYP", "program": "our DFT code", "run_in": "BLYP", "as_run": ["Our DFT code strained the relaxed crystal, in BLYP."], "in_general": "The cell is strained slightly along each independent direction, its atoms are relaxed, and the elastic constants are read from the stresses, in the ground state's own method and magnetic order. The moduli are Hill's means for a dense polycrystal at 0 K. They say how a perfect crystal gives at first, and nothing of when it yields or breaks. Our DFT code, VASP or ABINIT gives the forces and stresses, and our own scripts fit the constants to them. Outside our DFT code they also relax the atoms, and they correct VASP's stress for its cutoff."}, "notes": ["Our DFT code strained the relaxed crystal, in BLYP."], "structure": {"cell": {"a": 12.2}, "sites": [["Y", "24c", 0.125, 0, 0.25], ["Al", "16a", 0, 0, 0], ["Al", "24d", 0.375, 0, 0.25], ["O", "96h", 0.0303, 0.0494, 0.6494]], "relaxed_in": "BLYP", "starting_structure": "a measured one from the Crystallography Open Database"}, "values": {"bulk_modulus_in_GPa": 161, "shear_modulus_in_GPa": 102, "Young's_modulus_in_GPa": 252}, "notes_on_the_results": {"notes": ["Elastic constants in GPa (atoms relaxed under strains of about 1%): C₁₁ = 290, C₁₂ = 97.1, C₄₄ = 105.", "A polycrystal, by Hill's mean: bulk modulus 161 GPa, shear modulus 102 GPa, Young's modulus 252 GPa, Poisson's ratio 0.24."]}, "run_times": {"this_calculation": ["Our DFT code, BLYP relaxation in a fixed cell for the elastic constants, 2 runs (80 atoms, 3×3×3 k-mesh, 5 steps): 22 to 23 s each on 16 vCPUs (AMD EPYC)."]}}